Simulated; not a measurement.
{"formula": "Bi2TeS2", "space_group": "R3m", "property": "point defect", "of": {"defect": "interstitial Te"}, "method": {"name": "HSE06 supercell at one k-point, with the atoms held where r²SCAN+rVV10 left them after a search in PBEsol, and corrected for its size", "program": "VASP 6.6.1, with our DFT code for the band gap and the permittivities, and pydefect 0.10.1 for the correction", "known_error": "This sort of defect wasn't checked systematically, but donors' levels deeper than 0.1 eV were 0.3 eV from measured ones on average, and anion vacancies' 0.5 eV."}, "notes": ["Charges from +4 to −2 were calculated, in a supercell of 50 atoms whose images lie 10.9 Å apart. There, at one mean-value k-point, away from Γ, VASP relaxed 34 defect structures with PBEsol, and then, with r²SCAN+rVV10, the best at each charge that the defect held. A relaxation stops, often at its first step in the second functional, once it is predicted to gain under 4 meV more in the first or 8 meV in the second, and that gain is counted. One that runs out of steps may have up to 50 meV left. The size correction (after Kumagai and Oba) uses a static permittivity of 14 to 89 by axis.", "The search stops at a charge of +4, though the defect has more electrons to lose. So a level may be missing where the Fermi level is low.", "Only its likeliest places were calculated, so a lower one may have been missed. Only the nearest neighbours are listed, so longer bonds may be left out.", "The remaining notes are on the crystal's structure and ground state.", "The ground state's two gaps alone don't show whether spin–orbit coupling has inverted the bands.", "Without spin–orbit coupling, the gap in r²SCAN+rVV10 of a compound of Pb, Bi or Po can be far wider than the real one, as it is in PbTe and Bi₂Te₃.", "With spin–orbit coupling a gap in r²SCAN+rVV10 is usually too narrow, unless the bands are inverted, so it needn't be nearer the real one than the gap without."], "structure": {"cell": {"a": 4.135, "c": 29.173}, "sites": [["Bi", "3a", 0, 0, 0], ["Bi", "3a", 0, 0, 0.2097], ["Te", "3a", 0, 0, 0.3957], ["S", "3a", 0, 0, 0.6035], ["S", "3a", 0, 0, 0.829]], "relaxed_in": "r²SCAN+rVV10", "starting_structure": "a calculated one, made by putting other elements into a structure from the Materials Project or the Crystallography Open Database and relaxing it with the learned potential PET-OMat"}, "values": {"host_band_gap_eV": 1.16, "further_charges_may_be_stable": true}, "ground_state": {"method": "r²SCAN+rVV10", "program": "our DFT code", "energy_above_hull_meV_per_atom": 21, "magnetic_order": "none"}, "notes_on_the_results": {"notes": ["VASP then ran HSE06 on six of the defect's structures and on the perfect cell, with the atoms held. Those are the states that were stable in r²SCAN or might become so, and the hybrid hasn't tested any other charge. The valence-band top is the perfect cell's highest level, moved by r²SCAN's step from its k-point to the true top, and the gap of 1.2 eV is HSE06's by our DFT code. These values leave out spin–orbit coupling, which narrows the ground state's gap by 0.73 eV.", "As the Fermi level rises through the gap, the defect's charge goes from +4 to 0. (+4/0) lies 0.69 eV above the valence-band top and 0.46 eV below the conduction-band bottom. It takes more than one electron at once (negative U), and there the charge +3 lies 0.43 eV higher by a hydrogen-like estimate, +2 lies 0.08 eV higher and +1 lies 0.23 eV higher. No negative state was found to be stable in the gap (though the crossing (0/−2) lies only 0.36 eV inside the conduction band).", "Counting from the valence-band top, the study from r²SCAN+rVV10's energies, in the same gap, has (+4/0) at 0.64 eV.", "At a charge of 0, it has 2 S at 2.43 to 3.07 Å, 1 Bi at 2.86 Å and 1 Te at 3.18 Å, and one S atom has moved 1.3 Å away from it. At a charge of +4, it has 3 S at 2.60 to 2.65 Å and 3 Te at 2.94 to 2.99 Å."]}, "run_times": {"this_property": ["Our DFT code, r²SCAN single point, 2 runs (5 atoms): 4 s (100 k-points) and 9 s (338 k-points) on 4 vCPUs.", "Our DFT code, r²SCAN single point with band energies, 3 runs (5 atoms): from 5 s (200 k-points, bands at 7 k-points) to 20 s (200 k-points, bands at 104 k-points) on 4 vCPUs (Intel Xeon), summing to 31 s.", "Our DFT code, HSE06 single point with band energies (5 atoms, 121 k-points, bands at 4 k-points): 70 s on 16 vCPUs (Intel Xeon).", "Our DFT code, r²SCAN DFPT Γ-point phonons, permittivity and Born charges with their ground state (5 atoms, 200 k-points, 675-point k-mesh for the density and further k-points of its own for the field's response): 1.7 min on 4 vCPUs (AMD EPYC).", "pydefect, finite-size charge corrections, 38 runs: 1 to 4 s each on 4 vCPUs (AMD EPYC), summing to 97 s.", "Its runs, timed or not, include those on the perfect crystal, and the semilocal search for the defect's structures."]}}